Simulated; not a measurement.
{"formula": "Ag5Ni2F12", "space_group": "C2/m", "property": "electric field gradients and quadrupole couplings", "method": {"name": "r²SCAN+U (U = 2.4 eV on Ni)", "program": "our DFT code", "known_error": "In our tests on 74 crystals, none a known magnet or with a U, 83 quadrupole couplings lay typically 10% from the measured ones, but small ones can be far off, and in four salts with nearly degenerate d orbitals Fe's Mössbauer splittings were mostly 1.6 to 3 times too large."}, "notes": ["The gradients are for atoms at rest. Vzz is the tensor's principal value of largest size. A coupling is the size of eQVzz/h, for the isotope's tabulated quadrupole moment Q (Stone, IAEA, INDC(NDS)-0833, 2021). A site's number counts its element's sites in the structure's order.", "The gradient at Ni is less sure than the known error says. In our repeats of gradients over 0.3 × 10²¹ V/m² that passed our other checks, our DFT code's and VASP's sizes differed by over a quarter at 17 of 48 sites of Ni and 12 of 44 of Ir, against 4% of all others.", "The gradients are those of the magnetic state, whose order, uneven filling of the orbitals or slight distortion can give a site a gradient or an asymmetry that the structure's symmetry forbids. Where it makes a site's atoms differ, the largest is given. An NQR line leaves out the hyperfine field of that order, which would split it.", "The remaining notes are on the crystal's structure and ground state.", "r²SCAN+U can choose the wrong magnetic order, or give one to a crystal that really has none."], "caution": "The crystal's structure or ground state is in some doubt; see the notes after the results.", "values": {"sites": {"Ag1": {"Vzz_1e21_V_per_m2": -19.9, "asymmetry": 0.14}, "Ag2": {"Vzz_1e21_V_per_m2": 7.63, "asymmetry": 0.7}, "Ag3": {"Vzz_1e21_V_per_m2": -13.7, "asymmetry": 0.05}, "Ni": {"Vzz_1e21_V_per_m2": 0.91, "asymmetry": 0.57, "Vzz_axis": "towards a neighbouring F", "isotope": "61Ni", "quadrupole_coupling_size_MHz": 3.55, "highest_NQR_line_MHz": 1.87}, "F1": {"Vzz_1e21_V_per_m2": -7.04, "asymmetry": 0.11}, "F2": {"Vzz_1e21_V_per_m2": -3.07, "asymmetry": 0.46}, "F3": {"Vzz_1e21_V_per_m2": 13.9, "asymmetry": 0.3}, "F4": {"Vzz_1e21_V_per_m2": -8.31, "asymmetry": 0.68}}}, "structure": {"cell": {"a": 12.434, "b": 5.984, "c": 7.321, "beta": 105.37}, "sites": [["Ag", "2a", 0, 0, 0], ["Ag", "4i", 0.2917, 0, 0.6486], ["Ag", "4i", 0.3294, 0, 0.1265], ["Ni", "4h", 0, 0.2452, 0.5], ["F", "4i", 0.0354, 0, 0.3445], ["F", "4i", 0.4742, 0, 0.6637], ["F", "8j", 0.1341, 0.2407, 0.0471], ["F", "8j", 0.1606, 0.2651, 0.6477]], "relaxed_in": "r²SCAN+U (U = 2.4 eV on Ni)", "starting_structure": "a calculated one from the Alexandria database"}, "ground_state": {"method": "r²SCAN+U", "program": "our DFT code", "energy_above_hull_meV_per_atom": 32, "magnetic_order": "ferrimagnetic", "kind_of_order_is_decided_in_this_method": false}, "notes_on_the_results": {"notes": ["By Löwdin's projections, Ni's d orbitals hold 8.19 electrons, and dxy + dx²−y² − (dxz + dyz)/2 − dz² is +0.01, with z along the axis of Vzz. These counts move charge from anions to cations, so they compare only between sites with like neighbours, and to about 0.03 electron. A positive imbalance makes Vzz more positive, but uneven p orbitals, which aren't counted, often outweigh it.", "The remaining notes are on the crystal's structure and ground state.", "The magnetic order is undecided, since the lowest states are too close to rank with confidence.", "The gap depends on the order: in r²SCAN+U and on the same k-points, another state, with opposed spins and no net moment, has a gap that is 0.08 eV narrower.", "The electrons with a U may settle in several states, and this is the lowest that a search found in this cell.", "The crystal has moments on Ag, which has no U, and in our tests on such compounds the gap in r²SCAN+U was typically a third of HSE06's."]}, "run_times": {"this_property": ["Our DFT code, r²SCAN+U single point with electric field gradients (19 atoms, 180 k-points, spin-polarised): 49 s on 16 vCPUs (AMD EPYC).", "Our DFT code, r²SCAN+U single point (19 atoms, 180 k-points, spin-polarised): 53 s on 16 vCPUs (AMD EPYC).", "Together these used 27 vCPU-minutes."]}}